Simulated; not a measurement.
{"formula": "KNiP3O9", "space_group": "R3", "property": "Bader charges", "method": {"name": "r²SCAN+U (U = 2.4 eV on Ni), with Bader's analysis of the density", "program": "our DFT code", "known_error": "In our tests on over 100 crystals, our DFT code's and VASP's mean charges of an element differed by 0.01 e in the median, and by about 0.3 e at most, in perchlorates, where our DFT code's match a calculation with all the electrons."}, "notes": ["Sites are numbered by element in the order of the structure's list, and are given only where an element's atoms differ by 0.05 e or more.", "A Bader charge is not an oxidation state: in a salt it's usually smaller, and in an alloy it also counts how the atoms share the space.", "Our own script averages the atoms' charges, and gives any maximum of the density on a bond between two like atoms of a non-metal or metalloid to those atoms.", "The remaining notes are on the crystal's structure and ground state.", "In our tests on oxides of divalent Mn or Ni, the gap in r²SCAN with a U was mostly too narrow, by up to 1.8 eV.", "r²SCAN+U can choose the wrong magnetic order, or give one to a crystal that really has none."], "caution": "The crystal's structure or ground state is in some doubt; see the notes after the results.", "structure": {"cell": {"a": 10.107, "c": 6.968}, "sites": [["K", "3a", 0, 0, 0], ["Ni", "3a", 0, 0, 0.4922], ["P", "9b", 0.1051, 0.7615, 0.3592], ["O", "9b", 0.0538, 0.7016, 0.5742], ["O", "9b", 0.0778, 0.89, 0.316], ["O", "9b", 0.1881, 0.0732, 0.6671]], "relaxed_in": "r²SCAN+U (U = 2.4 eV on Ni)", "starting_structure": "a measured one from the Crystallography Open Database"}, "values": {"mean_charges_e": {"K": 0.91, "Ni": 1.46, "P": 3.86, "O": -1.55}, "charges_of_unlike_sites_e": {"O1": -1.6, "O2": -1.53, "O3": -1.52}, "mean_basin_volumes_Å3": {"K": 19.8, "Ni": 8.7, "P": 3.0, "O": 16.3}}, "ground_state": {"method": "r²SCAN+U", "program": "our DFT code", "energy_above_hull_meV_per_atom": 0, "magnetic_order": "ferromagnetic", "kind_of_order_is_decided_in_this_method": false}, "notes_on_the_results": {"notes": ["The basins leave out 10% of the cell, where the density is under 0.001 electrons per bohr³.", "The remaining notes are on the crystal's structure and ground state.", "The magnetic order is undecided, since the lowest states are too close to rank with confidence."]}, "run_times": {"this_property": ["Our DFT code, r²SCAN+U single point with Bader charges (14 atoms, 256 k-points, spin-polarised): 35 s on 16 vCPUs (AMD EPYC)."]}}